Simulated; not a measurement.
{"formula": "CuCrVS4", "space_group": "Imma", "property": "magnetocrystalline anisotropy and orbital moments", "method": {"name": "r²SCAN with spin–orbit coupling, in the projected form, by second variation, summed by tetrahedra, without the spins' canting", "program": "dft", "known_error": "On 20 ferromagnetic metals in our tests, given their measured structures and orders, it had the measured easy direction for 16 and the anisotropy constant within a factor of two for 10, but another order can reverse its sign. r²SCAN has no unique form for spins that can tilt. On 60 random magnets with small cells, in the DFT code but with smearing, older PAW data and coarser k-meshes, the spin–orbit part in its multicollinear form, which we trust less, differed from the projected form's by a median of 21%, and had the other sign for 6."}, "notes": ["The anisotropy field is 2K/M, the magnetic hardness is √(K/μ₀M²), and the bound on the energy product is for a coercivity as large as that field.", "The anisotropy is for 0 K, and includes the dipolar energy. We haven't tested the orbital moments against measurements.", "An element's sites are numbered as they come in the structure.", "The remaining notes are on the crystal's structure and ground state.", "Without a U, r²SCAN can turn an insulating sulfide or selenide with moments into a metal, as r²SCAN did GaV₄S₈ in our tests, though most such metals had no gap in HSE06 either.", "r²SCAN can give a metal moments that are too large, or that the real one lacks, and can choose the wrong order."], "caution": "Some of these results are doubtful; see the notes after them.", "structure": {"cell": {"a": 6.824, "b": 7.038, "c": 9.947}, "sites": [["Cu", "4e", 0, 0.25, 0.6269], ["Cr", "4a", 0, 0, 0], ["V", "4c", 0.25, 0.25, 0.25], ["S", "8h", 0, 0.0108, 0.242], ["S", "8i", 0.2375, 0.25, 0.0089]], "relaxed_in": "r²SCAN", "starting_structure": "a calculated one from the Materials Project"}, "values": {"anisotropy_constant_MJ_per_m3": 0.016, "anisotropy_energy_meV_per_magnetic_atom": 0.0061, "easy_axis": "b", "hard_axis": "a", "direction_is_clear_of_the_k_point_error": true, "anisotropy_field_T": 0.1, "magnetic_hardness_parameter": 0.36, "bound_on_the_energy_product_kJ_per_m3": 24, "spin_magnetisation_T": 0.4, "orbital_moments_μB": {"spins along b": {"Cu": 0.015, "Cr": -0.018, "V": -0.027}, "spins along c": {"Cu": 0.016, "Cr": -0.017, "V": -0.024}}}, "ground_state": {"method": "r²SCAN", "program": "dft", "energy_above_hull_meV_per_atom": 4, "magnetic_order": "ferromagnetic"}, "notes_on_the_results": {"notes": ["Spin–orbit coupling is added to the collinear state by second variation. In r²SCAN the spin moments within atomic spheres are Cu −0.17, Cr 2.73, V 1.45, S1 −0.12, S2 −0.11 μB. The magnetic atoms are taken to be those of Cr and V.", "The easiest direction is b. Spins along c cost 0.0061 meV per magnetic atom more, and along a, the hardest, 0.0251. The barrier between the first two is K = 0.0163 MJ/m³, to within about 0.0025 from the k-points and how they are summed.", "In meV per magnetic atom, the energy along c less that along b is made of +0.0012 from spin–orbit coupling in second variation with smearing, −0.0005 from removing the smearing and +0.0053 from the dipolar fields between the atoms (without a sample's shape). Half the change in each element's spin–orbit energy is Cu +0.0015, Cr +0.0060, V +0.0010, S −0.0069. That splits what two elements cause together equally between them, and would add up to the first part if second order were exact.", "Orbital moments are means over a site's atoms, projected on orthogonalised (Löwdin) atomic orbitals, in second variation, and positive where parallel to the atom's spin.", "The elements' parts nearly cancel, so second variation may be far off a self-consistent result.", "The dipolar part is summed over the spin density of the run without spin–orbit coupling. It leaves out each atom's field on itself, taking an atom to be all the points that lie nearest to it. With touching spheres as the atoms, it would be +0.0049 meV per magnetic atom, in place of +0.0053.", "In its projected form, r²SCAN sees the spin density only along the direction that is being tested, so a tilt of the spins away from that direction has no exchange field. Symmetry lets the spins cant when they lie along some of these directions. The projected form leaves out the energy of that canting, which can exceed the whole anisotropy, and reverse its sign.", "The finest k-mesh has 1,728 points. The directions' energies are summed on it by tetrahedra, which have no smearing but converge more slowly with the k-mesh. The density, the spin and orbital moments and the elements' shares have a Gaussian smearing of 0.1 eV. The PAW data and the cutoff, of 528 eV, are the defaults of the DFT code."]}, "run_times": {"this_property": ["r²SCAN single point (14 atoms, 6×6×6 k-mesh, spin-polarised): 76 s on 4 vCPUs (Intel Xeon).", "NumPy and SciPy, dipolar sum over the spin density: 17 s on 4 vCPUs (Intel Xeon).", "r²SCAN single point with force-theorem magnetic anisotropy, continued from the converged state (14 atoms, 6×6×6 k-mesh, 12×12×12 k-mesh for the non-self-consistent bands, spin-polarised): 11 min on 4 vCPUs (Intel Xeon).", "Together these used 51 vCPU-minutes."]}}